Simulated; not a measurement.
{"formula": "Cu2HfTe2Se", "space_group": "C2/m", "property": "point defect", "of": {"defect": "Hf on Cu's site", "site": ["Cu", "4i", 0.0451, 0, 0.1569]}, "method": {"name": "r²SCAN supercell at one k-point, searched from several starting structures in PBEsol, corrected for its size, and set against HSE06's band edges", "program": "VASP 6.6.1, with our DFT code for the band edges and the permittivity, and pydefect 0.10.1 for the correction"}, "notes": ["The remaining notes are on the crystal's structure and ground state.", "r²SCAN puts Cu's and Ag's filled d levels too high, so such a compound's gap is typically 0.6 to 1.1 eV too narrow, and can close."], "caution": "Some of these results are doubtful; see the notes after them.", "values": {"host_band_gap_eV": 0.89, "stable_charges": [2, 1, 0], "transition_levels": [{"charges": "+2/+1", "above_valence_band_eV": 0.12, "below_conduction_band_eV": 0.76}, {"charges": "+1/0", "above_valence_band_eV": 0.63, "below_conduction_band_eV": 0.26}], "formation_energy_with_fermi_level_at_valence_band_top_eV": {"+3": 2.64, "+2": 2.48, "+1": 2.6, "0": 3.23, "-1": 4.24, "-2": 5.38}, "formation_energy_with_fermi_level_in_mid_gap_eV": 3.04, "growth_for_these_energies": {"favours_the_defect": "most", "chemical_potentials_from_elements_at_0_K_eV": {"Hf": -2.68, "Cu": 0.0}, "in_equilibrium_with": ["the phases into which the crystal would decompose, in its place", "elemental Cu", "solid Cu₇Te₄ from OQMD", "solid Cu₂HfTe₃ from the Materials Project"]}, "unpaired_electrons": {"+2": 1, "+1": null, "0": 1}, "capture_of_a_carrier": {"charge_before": 0, "captures": "hole", "zero_phonon_line_eV": 0.63, "relaxation_energy_eV": 0.14, "mean_phonon_energy_meV": 15, "huang_rhys_factor": 9.0, "classical_barrier_to_nonradiative_capture_eV": 0.44, "emission_peak_if_radiative_eV": 0.49, "emission_width_at_300_K_eV": 0.2}}, "structure": {"cell": {"a": 19.885, "b": 4.021, "c": 7.238, "beta": 98.39}, "sites": [["Cu", "4i", 0.0451, 0, 0.1569], ["Cu", "4i", 0.287, 0, 0.5761], ["Hf", "4i", 0.3579, 0, 0.9488], ["Te", "4i", 0.2498, 0, 0.2166], ["Te", "4i", 0.419, 0, 0.6294], ["Se", "4i", 0.083, 0, 0.854]], "relaxed_in": "r²SCAN", "starting_structure": "a calculated one from the Open Quantum Materials Database"}, "ground_state": {"method": "r²SCAN", "program": "our DFT code", "energy_above_hull_meV_per_atom": 14, "magnetic_order": "none"}, "notes_on_the_results": {"notes": ["Charges from +3 to −3 were calculated, in a supercell of 48 atoms whose images lie 10.8 Å apart. There, at one mean-value k-point, away from Γ, VASP relaxed 32 defect structures with PBEsol, and then, with r²SCAN, the best at each charge that the defect held. A relaxation stops, often at its first step in the second functional, once it is predicted to gain under 4 meV more in the first or 8 meV in the second, and that gain is counted. One that runs out of steps may have up to 50 meV left. The size correction (after Kumagai and Oba) uses a static permittivity of 11 to 20 by axis. Of two sites it is on the one that is lowest at a charge of +3, by 0.49 eV in PBEsol. Its other charges were started only there, and on another site its levels may differ.", "Aligned by the mean electrostatic potential, HSE06's valence-band top lies 0.31 eV below r²SCAN's, and its conduction-band bottom 0.09 eV above r²SCAN's, whose gap is 0.49 eV with the supercell's settings. These values leave out spin–orbit coupling, which narrows the ground state's gap by 0.09 eV. Unless it is said below, a deep level stays put while those edges move, so its depth changes by that edge's shift.", "No negative state was found to be stable in the gap (though the crossing (0/−1) lies only 0.12 eV inside the conduction band).", "At a charge of +2, with one unpaired electron and 78% of the atoms' spin on two Hf, it has 2 Se at 2.56 to 2.58 Å, 2 Te at 2.68 to 2.71 Å and 1 Cu at 2.89 Å, where Cu had 2 Se at 2.42 to 2.54 Å, 2 Te at 2.57 Å and 1 Cu at 2.68 Å, and lies 0.4 Å off the site. At a charge of +1, with two unpaired electrons and 87% of the atoms' spin on three Hf, it has 2 Se at 2.59 to 2.63 Å, 2 Te at 2.73 Å, 1 Cu at 2.83 Å and 2 Hf at 3.16 Å, where Cu had 2 Se at 2.42 to 2.54 Å, 2 Te at 2.57 Å, 1 Cu at 2.68 Å and 2 Hf at 2.96 Å, and lies 0.3 Å off the site. At a charge of 0, with one unpaired electron and 80% of the atoms' spin on two Hf, it has 2 Se at 2.61 to 2.68 Å, 2 Te at 2.72 Å, 1 Cu at 2.81 Å and 2 Hf at 3.01 to 3.12 Å, where Cu had 2 Se at 2.42 to 2.54 Å, 2 Te at 2.57 Å, 1 Cu at 2.68 Å and 2 Hf at 2.96 Å, and lies 0.3 Å off the site.", "These energies put the crystal 14 meV per atom above its competing phases of other formulas, which is within the functional's error, so it is taken as level with them, which narrows the chemical potentials' range or fixes them.", "At a charge of 0 the defect can capture a hole from the valence-band top, which frees 0.63 eV. The atoms then move, by 2.3 amu^½ Å in mass-weighted distance, and give 0.14 eV to phonons, so the emission peaks at 0.49 eV. Of that relaxation, 0.03 eV is the correction for the cell's size, mostly for the ions' polarisation beyond it. The motion and its forces are only those within the cell. By the forces that set off that motion, the phonons' mean energy is 15 meV, and so the Huang–Rhys factor is 9.0. That makes the band 0.11 eV wide at half its height in the cold, and 0.20 eV at 300 K. The two states' parabolas cross 0.44 eV up, which is the classical barrier to capture without light. Any error in HSE06's gap passes into these energies. Stiff modes rule the phonons' mean energy, so the Huang–Rhys factor is a lower bound. In our tests in GaN, this method's emission peaks were 0.15 to 0.9 eV too low.", "Where Hf has a partly filled d or f shell, its levels are less sure, since r²SCAN misplaces such a shell. The spin isn't settled, since with no unpaired electrons the charge of +1 lies only about 0.13 eV higher than with two. That near the valence-band top, and at so high a charge, (+2/+1) may not lie in the gap at all, given the error of the correction for the cell's size.", "With the Fermi level at the valence-band top, the formation energy is 6.98 eV at a charge of −3. By these runs that charge is never stable, and in a larger cell the defect may not keep it.", "At a charge of +3, where it isn't stable, the last carriers may be the band's own, which only so small a cell holds near the defect. The level (+2/+1) lies inside r²SCAN's own valence band, and would leave the gap if it moved with that edge to HSE06's. Each charge's spin was chosen at a k-point that splits degenerate levels, and in PBEsol unless another came close there, so a higher one may be the true one. Only the nearest neighbours are listed, so longer bonds may be left out."], "on_the_method": {"known_error": "This sort of defect wasn't checked systematically, but donors' levels deeper than 0.1 eV were 0.4 eV from measured ones on average, and anion vacancies' 0.6 eV; formation energies were 0.5 eV off for Schottky and Frenkel pairs, nearly all in halides, and a like calculation of neutral oxygen vacancies was 0.8 eV off."}}, "run_times": {"this_property": ["Our DFT code, r²SCAN single point (12 atoms, 36 k-points): 14 s on 4 vCPUs (AMD EPYC).", "Our DFT code, HSE06 single point with band energies (12 atoms, 64 k-points, bands at 4 k-points): 6.8 min on 16 vCPUs (AMD EPYC).", "Our DFT code, HSE06 single point (12 atoms, 64 k-points): 3.2 min on 16 vCPUs (AMD EPYC).", "Our DFT code, r²SCAN single point with band energies (12 atoms, 80 k-points, bands at 4 k-points): 19 s on 4 vCPUs (AMD EPYC).", "Our DFT code, r²SCAN DFPT Γ-point phonons, permittivity and Born charges with their ground state (12 atoms, 135 k-points, 375-point k-mesh for the density and further k-points of its own for the field's response): 5.8 min on 16 vCPUs (AMD EPYC).", "pydefect, finite-size charge corrections, 40 runs: 2 to 5 s each on 4 vCPUs, summing to 96 s.", "Its runs, timed or not, include those on the perfect crystal, and any on an element, but not those behind its hull of competing phases."]}}